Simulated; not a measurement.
{"case": "Ge in place of Ga or In at the interface of TiN(001) on In₀.₅Ga₀.₅As(001)", "method": "The results below are calculated by density functional theory, and not measured. Each follows the name of its functional. The learned potential PET-MAD relaxed 128 starting structures. From its lowest and displacements of the best, r²SCAN in our DFT code (PAW, 500 eV, Gaussian smearing of 0.1 eV) relaxed 17 to 0.02 eV/Å on a shifted 3×3 k-mesh, and gave the listed sites' values on 5×5. The slab has a dipole correction. Its two ends are held, at the distance that PET-MAD's relaxation or else the clean cell gave, unless r²SCAN's stress across it was over 0.3 GPa and so reset that. HSE06, also in our DFT code, ran on the whole cell at r²SCAN's structures. Its value is its difference from r²SCAN on 2×2, added to r²SCAN's. Taking that on 2×2 with another shift instead moves the energies and shifts that are given by up to 0.05 eV. For 3 of HSE06's sites our DFT code warned that a state with a gap or unpaired electrons might lie lower, which wasn't pursued. Band edges are the bulk crystal's in the same functional, placed in the cell by the potential at its atoms. For the lower density, only each region's lowest site, and any undistorted rival of a distorted one, were relaxed again by r²SCAN in a wider cell, with spin where they had it and values on 3×3. The meshes leave a change of under about 0.03 eV between the densities unresolved. A site has spin only where a moment is given. Nothing has spin–orbit coupling.", "check_against_measurements": "Too few measurements were found to check this method on compounds: r²SCAN missed 5 measured shifts of the barrier, all but one by hydrogen at an unknown density, by 0.06 eV (root mean square), against 0.14 eV for guessing no change. At contacts on Si and Ge the same method failed its checks of both segregation energies and shifts. No measurement tested a segregation or partition energy at a contact on a compound, which site is lowest, the barriers themselves, or any value in HSE06 or at the lower density.", "numerical_checks": "In 24 cases at contacts, r²SCAN single points in VASP came within 0.08 eV of our DFT code's for one segregation energy each and any shift, and a finer k-mesh moved those by up to 0.04 eV. A longer search found no lower site for that energy but for a form of Se in Si that only a dense sheet can take. A slab thinner by a fifth moved four dopants' energies at one contact by up to 0.07 eV from the semiconductor's interior and 0.13 eV from the metal's.", "limits": "This is one ordered interface at 0 K, with one dopant atom in each cell. It has no steps, dislocations, vacancies, clusters or second phases, which can dominate a real sample, and nothing tests whether so much of the dopant would dissolve.", "interface": "Calculated figures here are r²SCAN's, unless another method is named. TiN (rock salt, space group Fm-3m, with a = 4.23 Å before straining) is laid with its (001) face on In₀.₅Ga₀.₅As(001), and its [0 1 0] direction along the semiconductor's [1 1 0]. The semiconductor has r²SCAN's own lattice, and the contact is strained to fit it, by −1.5% both along that direction and across it, with a shear strain of 0.4%. That leaves it under a mean compression of 7.6 GPa, which a relaxed film lacks. That stress raises a dopant's energy inside the contact by about 0.24 eV for each 5 Å³ that it adds, and does the opposite for one that shrinks the crystal. This orientation was picked because it fits a small cell, and needn't be the one in which a real film grows. The InGaAs is an ordered stand-in for the random alloy, with In and Ga in alternate (010) planes, so that every As has two of each. The In₀.₅Ga₀.₅As ends in a plane of 4 As, with 2 bonds between those atoms. The next plane has 8 Ti and 8 N, and the one over it 8 Ti and 8 N. The bonds from the semiconductor to the contact, up to 1.2 times the sum of the covalent radii, are 4 As–Ti of 2.78 to 2.81 Å. The slab has 29 Å of the semiconductor under 15 Å of the contact. The contact's far face is held on the strained crystal's sites, and is bare. Hydrogen closes 6 of the 8 bonds of the semiconductor's far face, and lone pairs fill the rest. In r²SCAN the Fermi level lies 0.24 eV inside the bulk's conduction band. The bands stay nearly flat in this thin slab, while in a thick crystal electrons would fill that band and bend it. The learned potential PET-MAD searched over where each crystal ends and how the two lie, and r²SCAN relaxed 3 of its lowest structures. The lowest of those was taken, with chemical potentials in the middle of their range. Short anneals with that potential then found no lower arrangement of the same atoms. The search may have missed a lower structure, and kept only abrupt ones, so any mixing or further reaction of the two crystals is left out. The structure wasn't compared with a measured one.", "definitions": "The segregation energy is that of the cell with Ge on the lowest site found at the interface, less that with it on the lowest found in one side's interior, both in place of Ga or In. It is negative where the dopant prefers the interface, which reaches from about 6.1 Å under the boundary to 4.5 Å over it. The boundary is the height at which In₀.₅Ga₀.₅As, below, meets TiN. The energies in sites count from that lowest site at the interface. Every cell is neutral and has one dopant, so in an interior too the dopants form a sheet. Its carriers can pass to the other side, 1 to 2 nm away, so that reference isn't a bulk crystal's at a set Fermi level. The shift is the doped cell's barrier for electrons less the clean cell's, from the electrostatic potential at the deep atoms of each side, so that it includes any band bending in the first 1 to 2 nm. The barrier for holes changes by as much the other way. A barrier lies between the Fermi level and a band edge of bulk In₀.₅Ga₀.₅As, and is negative where the Fermi level is in that band. Sites that replace different atoms are compared at the chemical potentials that the crystals InAs, GaAs and TiN set. It wasn't tried in place of As, Ti or N or as an interstitial, where it may lie lower.", "warnings": ["HSE06 had a coarse k-mesh here, on which other contacts' shifts were up to about 0.1 eV off.", "Some of these results are doubtful; see the notes after them."], "dopant_density_in_1e14_per_cm2": 1.44, "segregation_energy_eV": {"from the interior of In₀.₅Ga₀.₅As": {"r2SCAN": -0.41, "HSE06": -0.46}}, "electron_barrier_shift_eV": {"r2SCAN": -0.13, "HSE06": -0.08}, "lowest_site_at_the_interface": {"relaxed_in": "r2SCAN", "place": "the second atomic layer of In₀.₅Ga₀.₅As", "sort": "in place of Ga", "height_over_the_boundary_A": -2.8, "neighbours": "4 As at 2.46 to 2.62 Å", "replaces_atom": 77}, "barriers_eV": {"r2SCAN": {"clean": {"for electrons": -0.29, "for holes": 0.58}, "doped": {"for electrons": -0.42, "for holes": 0.71}}, "HSE06": {"clean": {"for electrons": -0.26, "for holes": 0.89}, "doped": {"for electrons": -0.34, "for holes": 0.97}}}, "at_a_lower_density_in_r2SCAN": {"dopant_density_in_1e14_per_cm2": 0.72, "segregation_energy_eV": {"from the interior of In₀.₅Ga₀.₅As": -0.36}, "electron_barrier_shift_eV": -0.18, "neighbours_at_the_interface": "4 As at 2.45 to 2.58 Å"}, "sites": [{"relaxed_in": "r2SCAN", "place": "the interior of In₀.₅Ga₀.₅As", "sort": "in place of Ga", "height_over_the_boundary_A": -14.5, "neighbours": "4 As at 2.53 to 2.55 Å", "replaces_atom": 43, "counts_as_the_interface": false, "energy_eV": {"r2SCAN": 0.41}, "raises_the_upper_ends_levels_against_the_lowers_by_eV": {"r2SCAN": 0.4}}, {"relaxed_in": "r2SCAN", "place": "the interior of In₀.₅Ga₀.₅As", "sort": "in place of In", "height_over_the_boundary_A": -14.5, "neighbours": "4 As at 2.53 to 2.54 Å", "replaces_atom": 45, "counts_as_the_interface": false, "energy_eV": {"r2SCAN": 0.41, "HSE06": 0.46}, "raises_the_upper_ends_levels_against_the_lowers_by_eV": {"r2SCAN": 0.44}}, {"relaxed_in": "r2SCAN", "place": "the sixth atomic layer of In₀.₅Ga₀.₅As", "sort": "in place of Ga", "height_over_the_boundary_A": -8.6, "neighbours": "4 As at 2.51 to 2.55 Å", "replaces_atom": 51, "counts_as_the_interface": false, "energy_eV": {"r2SCAN": 0.33}, "raises_the_upper_ends_levels_against_the_lowers_by_eV": {"r2SCAN": 0.35}}, {"relaxed_in": "r2SCAN", "place": "the fourth atomic layer of In₀.₅Ga₀.₅As", "sort": "in place of In", "height_over_the_boundary_A": -5.8, "neighbours": "4 As at 2.47 to 2.49 Å", "replaces_atom": 75, "counts_as_the_interface": true, "energy_eV": {"r2SCAN": 0.12, "HSE06": 0.14}, "electron_barrier_shift_eV": {"r2SCAN": -0.37, "HSE06": -0.42}}, {"relaxed_in": "r2SCAN", "place": "the fourth atomic layer of In₀.₅Ga₀.₅As", "sort": "in place of Ga", "height_over_the_boundary_A": -5.6, "neighbours": "4 As at 2.55 to 2.57 Å", "replaces_atom": 83, "counts_as_the_interface": true, "energy_eV": {"r2SCAN": 0.25}, "electron_barrier_shift_eV": {"r2SCAN": -0.15}}, {"relaxed_in": "r2SCAN", "place": "the second atomic layer of In₀.₅Ga₀.₅As", "sort": "in place of Ga", "height_over_the_boundary_A": -2.8, "neighbours": "4 As at 2.46 to 2.62 Å", "replaces_atom": 77, "counts_as_the_interface": true, "energy_eV": {"r2SCAN": 0.0, "HSE06": 0.0}, "electron_barrier_shift_eV": {"r2SCAN": -0.13, "HSE06": -0.08}}, {"relaxed_in": "r2SCAN", "place": "the second atomic layer of In₀.₅Ga₀.₅As", "sort": "in place of In", "height_over_the_boundary_A": -2.7, "neighbours": "4 As at 2.47 to 2.65 Å", "replaces_atom": 79, "counts_as_the_interface": true, "energy_eV": {"r2SCAN": 0.14}, "electron_barrier_shift_eV": {"r2SCAN": -0.13}}], "change_in_an_electrons_potential_energy": {"about": "In r²SCAN, with the dopant on that lowest site: the median over the other atoms in slices of 4 Å, against the deep atoms of In₀.₅Ga₀.₅As.", "height_over_the_boundary_A": [-30, -26, -22, -18, -14, -10, -6, -2, 2, 7, 10, 13, 16], "eV": [0.0, 0.0, 0.0, 0.0, -0.01, -0.02, -0.05, -0.06, 0.13, 0.13, 0.13, 0.13, 0.13]}, "structures": {"about": "Cartesian positions in Å, both relaxed in r²SCAN. The doped one has the lowest site at the interface, and began from PET-MAD's relaxed structure. Atoms count from 1.", "cell": [[5.8729, 5.9222, 0.0], [-5.8729, 5.9222, 0.0], [0.0, 0.0, 65.7324]], "boundary_z": 40.46, "held_atoms": [1, 2, 3, 5, 15, 16, 17, 19, 29, 30, 31, 32, 33, 34, 145, 146, 147, 148, 155, 156, 157, 158, 165, 166, 167, 168, 175, 176, 177, 178, 185, 186, 187, 188, 195, 196, 197, 198, 205, 206, 207, 208, 215, 216, 217, 218], "clean": ["As -1.790 4.450 9.630", "As -4.232 7.402 10.061", "Ga 3.041 5.800 11.385", "As 1.421 4.546 12.761", "In -0.166 3.129 11.199", "As -1.401 7.288 12.746", "Ga -5.851 5.936 14.253", "As 4.384 4.557 15.666", "In -2.946 8.852 14.189", "As 1.488 7.284 15.711", "Ga -2.927 5.911 17.165", "As -4.407 4.554 18.622", "In -0.008 8.893 17.142", "As 4.415 7.282 18.626", "As 4.080 4.446 9.630", "As 1.642 7.404 10.060", "Ga -2.832 5.800 11.387", "As -4.452 4.545 12.762", "In -0.167 9.051 11.200", "As 4.471 7.288 12.744", "Ga 0.023 5.935 14.254", "As -1.487 4.555 15.666", "In 2.928 8.851 14.189", "As -4.387 7.285 15.711", "Ga 2.946 5.911 17.170", "As 1.465 4.554 18.628", "In -0.009 2.971 17.146", "As -1.458 7.282 18.620", "H -0.756 5.536 9.392", "H -3.301 8.143 9.139", "H -4.896 6.559 9.008", "H 5.113 5.532 9.387", "H 2.575 8.150 9.145", "H 0.983 6.566 9.000", "Ga 0.003 5.923 20.096", "As -1.471 4.559 21.559", "In 2.936 8.878 20.089", "As -4.396 7.278 21.566", "Ga 2.941 5.917 23.021", "As 1.473 4.555 24.486", "In 0.002 2.959 23.020", "As -1.463 7.281 24.512", "Ga 5.866 5.928 25.967", "As 4.393 4.570 27.439", "In 2.932 2.965 25.968", "As 1.487 7.266 27.439", "Ga -2.932 5.918 28.858", "As -4.389 4.551 30.315", "In 0.004 8.880 28.866", "As 4.413 7.277 30.432", "Ga -0.048 5.965 31.835", "In -2.965 2.989 31.849", "Ga -5.865 5.919 20.096", "As 4.409 4.552 21.557", "In -2.934 8.874 20.089", "As 1.469 7.284 21.564", "Ga -2.932 5.917 23.042", "As -4.403 4.555 24.512", "In 0.002 8.881 23.038", "As 4.407 7.281 24.485", "Ga 0.015 5.910 25.967", "As -1.447 4.540 27.433", "In 2.948 8.870 25.968", "As -4.418 7.296 27.434", "Ga 2.940 5.918 28.947", "As 1.468 4.559 30.432", "In 0.004 2.957 28.948", "As -1.476 7.286 30.315", "Ga -5.816 5.872 31.835", "In -2.899 8.848 31.849", "As -1.523 4.620 33.316", "As -4.341 7.217 33.316", "Ga 2.941 5.919 34.579", "As 1.567 4.490 35.988", "In 0.004 2.958 34.610", "As -1.420 7.214 36.494", "Ga -0.234 0.237 37.658", "As 3.912 5.074 39.121", "In 2.867 3.040 37.737", "As 1.971 6.764 39.122", "As -1.385 10.414 33.303", "As 1.393 7.345 33.304", "Ga -2.932 5.919 34.936", "As -4.444 4.623 36.494", "In 0.004 8.880 34.971", "As 4.315 7.348 35.988", "Ga 0.244 5.679 37.658", "As -0.820 3.924 39.094", "In 3.015 8.798 37.737", "As 0.830 1.992 39.094", "Ti -1.435 4.424 41.794", "N 2.943 5.920 41.914", "Ti -2.934 2.962 43.940", "N 1.474 4.440 43.949", "Ti 1.471 7.404 46.086", "N 0.006 2.959 46.102", "Ti -1.462 1.480 41.945", "N -2.934 8.885 41.802", "Ti 2.943 5.920 43.961", "N -4.397 7.400 43.930", "Ti 1.475 4.439 46.045", "N -5.866 5.920 46.092", "Ti 1.447 1.494 41.794", "N 0.006 8.881 41.759", "Ti -5.861 5.915 43.945", "N -1.463 7.402 43.918", "Ti -1.458 10.358 46.086", "N -2.930 5.920 46.082", "Ti -4.394 4.434 41.916", "N 0.006 5.920 41.825", "Ti 0.006 8.881 43.929", "N -1.463 4.441 43.930", "Ti -1.463 7.401 46.025", "N -2.930 2.959 46.090", "Ti 1.490 7.372 41.794", "N 0.006 2.959 41.908", "Ti 0.001 5.925 43.945", "N -1.462 1.478 43.949", "Ti -1.466 4.443 46.083", "N 2.943 5.920 46.103", "Ti 1.475 4.439 41.945", "N -5.866 5.920 41.825", "Ti 0.006 2.959 43.960", "N -1.460 10.361 43.933", "Ti -1.462 1.479 46.045", "N -2.930 8.881 46.090", "Ti 4.395 4.468 41.793", "N -2.930 5.920 41.757", "Ti -2.927 8.879 43.940", "N -4.397 4.439 43.918", "Ti -4.395 7.397 46.083", "N 0.006 8.881 46.082", "Ti -1.466 7.406 41.916", "N -2.927 2.955 41.802", "Ti -2.930 5.920 43.928", "N 1.473 7.402 43.933", "Ti -4.398 4.439 46.025", "N 0.006 5.921 46.092", "Ti 0.006 5.920 48.234", "N -1.462 1.479 48.194", "Ti -1.462 4.440 50.305", "N 2.943 5.920 50.356", "Ti -2.930 2.959 52.462", "N 1.475 4.440 52.470", "Ti 1.475 7.401 54.603", "N 0.007 2.959 54.603", "Ti 0.006 5.920 56.732", "N -1.462 1.478 56.732", "Ti 0.006 2.959 48.236", "N -1.461 10.361 48.196", "Ti -1.462 1.479 50.330", "N -2.930 8.881 50.353", "Ti 2.943 5.920 52.465", "N -4.398 7.401 52.465", "Ti 1.475 4.440 54.603", "N -5.866 5.920 54.603", "Ti 0.006 2.959 56.732", "N -1.462 10.362 56.732", "Ti -2.930 8.881 48.235", "N -4.398 4.440 48.183", "Ti -4.398 7.401 50.305", "N 0.007 8.881 50.352", "Ti -5.866 5.920 52.463", "N -1.462 7.401 52.470", "Ti -1.462 10.362 54.603", "N -2.930 5.920 54.603", "Ti -2.930 8.881 56.732", "N -4.398 4.439 56.732", "Ti -2.930 5.920 48.234", "N 1.474 7.402 48.197", "Ti -4.398 4.440 50.329", "N 0.006 5.920 50.353", "Ti 0.007 8.881 52.462", "N -1.462 4.440 52.465", "Ti -1.462 7.401 54.603", "N -2.930 2.959 54.603", "Ti -2.930 5.920 56.732", "N 1.475 7.401 56.732", "Ti -2.930 2.959 48.235", "N 1.475 4.440 48.194", "Ti 1.474 7.401 50.305", "N 0.007 2.959 50.356", "Ti 0.006 5.920 52.463", "N -1.462 1.479 52.470", "Ti -1.462 4.440 54.603", "N 2.943 5.920 54.603", "Ti -2.930 2.959 56.732", "N 1.475 4.439 56.732", "Ti 2.943 5.920 48.236", "N -4.397 7.400 48.196", "Ti 1.475 4.440 50.330", "N -5.866 5.920 50.353", "Ti 0.007 2.959 52.464", "N -1.461 10.362 52.465", "Ti -1.462 1.479 54.603", "N -2.930 8.881 54.603", "Ti 2.943 5.920 56.732", "N -4.398 7.400 56.732", "Ti -5.866 5.920 48.234", "N -1.462 7.401 48.183", "Ti -1.461 10.362 50.304", "N -2.930 5.920 50.352", "Ti -2.930 8.881 52.462", "N -4.398 4.440 52.470", "Ti -4.398 7.401 54.603", "N 0.007 8.881 54.603", "Ti -5.866 5.920 56.732", "N -1.462 7.401 56.732", "Ti 0.006 8.881 48.234", "N -1.463 4.440 48.196", "Ti -1.462 7.401 50.330", "N -2.930 2.959 50.353", "Ti -2.930 5.920 52.462", "N 1.475 7.401 52.465", "Ti -4.398 4.440 54.603", "N 0.007 5.920 54.603", "Ti 0.006 8.881 56.732", "N -1.462 4.439 56.732"], "doped": ["As -1.790 4.450 9.561", "As -4.232 7.402 9.992", "Ga 3.041 5.800 11.316", "As 1.424 4.543 12.692", "In -0.166 3.129 11.130", "As -1.399 7.286 12.678", "Ga -5.846 5.934 14.185", "As 4.392 4.553 15.599", "In -2.941 8.851 14.121", "As 1.495 7.281 15.643", "Ga -2.918 5.908 17.099", "As -4.396 4.549 18.556", "In 0.000 8.890 17.075", "As 4.426 7.277 18.559", "As 4.080 4.446 9.561", "As 1.642 7.404 9.991", "Ga -2.832 5.800 11.318", "As -4.449 4.543 12.693", "In -0.167 9.051 11.131", "As 4.475 7.286 12.675", "Ga 0.028 5.933 14.185", "As -1.480 4.552 15.598", "In 2.933 8.849 14.121", "As -4.380 7.282 15.643", "Ga 2.955 5.908 17.102", "As 1.477 4.549 18.561", "In 0.000 2.968 17.078", "As -1.447 7.277 18.554", "H -0.756 5.536 9.323", "H -3.301 8.143 9.070", "H -4.896 6.559 8.938", "H 5.113 5.532 9.318", "H 2.575 8.150 9.076", "H 0.983 6.566 8.931", "Ga 0.017 5.917 20.030", "As -1.455 4.551 21.492", "In 2.948 8.873 20.023", "As -4.382 7.272 21.500", "Ga 2.958 5.911 22.958", "As 1.491 4.547 24.423", "In 0.018 2.952 22.956", "As -1.444 7.272 24.445", "Ga 5.891 5.917 25.901", "As 4.422 4.557 27.371", "In 2.953 2.956 25.904", "As 1.507 7.259 27.376", "Ga -2.907 5.909 28.805", "As -4.369 4.542 30.260", "In 0.024 8.867 28.811", "As 4.434 7.269 30.362", "Ga 0.001 5.937 31.777", "In -2.939 2.978 31.787", "Ga -5.853 5.914 20.030", "As 4.424 4.545 21.492", "In -2.921 8.870 20.023", "As 1.485 7.277 21.498", "Ga -2.914 5.910 22.973", "As -4.381 4.546 24.443", "In 0.018 8.874 22.971", "As 4.427 7.272 24.424", "Ga 0.034 5.902 25.904", "As -1.427 4.532 27.372", "In 2.967 8.864 25.905", "As -4.392 7.283 27.372", "Ga 2.969 5.907 28.872", "As 1.505 4.545 30.355", "In 0.029 2.947 28.880", "As -1.445 7.268 30.270", "Ga -5.802 5.869 31.773", "In -2.877 8.839 31.789", "As -1.480 4.591 33.254", "As -4.327 7.212 33.256", "Ga 2.968 5.894 34.550", "As 1.545 4.518 35.961", "In 0.034 2.938 34.585", "As -1.434 7.231 36.420", "Ge -0.211 0.197 37.685", "As 3.849 5.086 39.122", "In 2.855 3.049 37.674", "As 1.902 6.786 39.115", "As -1.364 10.407 33.250", "As 1.437 7.328 33.254", "Ga -2.896 5.909 34.845", "As -4.387 4.592 36.400", "In 0.025 8.859 34.900", "As 4.339 7.330 35.999", "Ga 0.208 5.716 37.628", "As -0.832 3.975 39.084", "In 3.020 8.791 37.758", "As 0.816 2.039 39.087", "Ti -1.441 4.431 41.804", "N 2.939 5.927 41.909", "Ti -2.937 2.964 43.939", "N 1.471 4.443 43.946", "Ti 1.468 7.407 46.087", "N 0.003 2.962 46.100", "Ti -1.468 1.483 41.951", "N -2.937 8.887 41.793", "Ti 2.938 5.923 43.961", "N -4.401 7.403 43.930", "Ti 1.472 4.441 46.049", "N -5.869 5.922 46.090", "Ti 1.443 1.495 41.811", "N 0.001 8.885 41.764", "Ti -5.866 5.919 43.942", "N -1.467 7.405 43.919", "Ti -1.461 10.361 46.086", "N -2.933 5.923 46.082", "Ti -4.399 4.438 41.917", "N 0.001 5.923 41.825", "Ti 0.002 8.884 43.929", "N -1.467 4.444 43.931", "Ti -1.467 7.404 46.027", "N -2.934 2.962 46.090", "Ti 1.480 7.380 41.804", "N -0.001 2.962 41.903", "Ti -0.002 5.927 43.944", "N -1.466 1.482 43.951", "Ti -1.469 4.446 46.084", "N 2.939 5.923 46.101", "Ti 1.473 4.440 41.940", "N -5.871 5.924 41.819", "Ti 0.003 2.963 43.959", "N -1.465 10.364 43.934", "Ti -1.465 1.481 46.046", "N -2.933 8.883 46.088", "Ti 4.393 4.471 41.807", "N -2.935 5.924 41.760", "Ti -2.932 8.883 43.935", "N -4.401 4.442 43.919", "Ti -4.398 7.399 46.084", "N 0.003 8.884 46.082", "Ti -1.472 7.410 41.916", "N -2.932 2.960 41.798", "Ti -2.934 5.923 43.928", "N 1.469 7.405 43.934", "Ti -4.402 4.442 46.026", "N 0.002 5.923 46.091", "Ti 0.004 5.922 48.233", "N -1.464 1.481 48.193", "Ti -1.464 4.441 50.304", "N 2.941 5.921 50.357", "Ti -2.931 2.960 52.463", "N 1.474 4.440 52.469", "Ti 1.475 7.401 54.603", "N 0.007 2.959 54.603", "Ti 0.006 5.920 56.732", "N -1.462 1.478 56.732", "Ti 0.004 2.961 48.235", "N -1.464 10.363 48.195", "Ti -1.464 1.480 50.329", "N -2.932 8.883 50.354", "Ti 2.942 5.921 52.467", "N -4.399 7.401 52.464", "Ti 1.475 4.440 54.603", "N -5.866 5.920 54.603", "Ti 0.006 2.959 56.732", "N -1.462 10.362 56.732", "Ti -2.932 8.882 48.237", "N -4.401 4.441 48.183", "Ti -4.400 7.402 50.304", "N 0.005 8.883 50.352", "Ti -5.867 5.921 52.464", "N -1.463 7.401 52.470", "Ti -1.462 10.362 54.603", "N -2.930 5.920 54.603", "Ti -2.930 8.881 56.732", "N -4.398 4.439 56.732", "Ti -2.933 5.922 48.235", "N 1.472 7.403 48.196", "Ti -4.400 4.441 50.329", "N 0.005 5.922 50.353", "Ti 0.006 8.882 52.463", "N -1.463 4.441 52.465", "Ti -1.462 7.401 54.603", "N -2.930 2.959 54.603", "Ti -2.930 5.920 56.732", "N 1.475 7.401 56.732", "Ti -2.933 2.962 48.237", "N 1.472 4.442 48.193", "Ti 1.473 7.402 50.304", "N 0.005 2.960 50.357", "Ti 0.006 5.921 52.465", "N -1.462 1.479 52.469", "Ti -1.462 4.440 54.603", "N 2.943 5.920 54.603", "Ti -2.930 2.959 56.732", "N 1.475 4.439 56.732", "Ti 2.940 5.922 48.234", "N -4.400 7.402 48.194", "Ti 1.474 4.440 50.328", "N -5.868 5.922 50.353", "Ti 0.006 2.960 52.467", "N -1.462 10.362 52.464", "Ti -1.462 1.479 54.603", "N -2.930 8.881 54.603", "Ti 2.943 5.920 56.732", "N -4.398 7.400 56.732", "Ti -5.869 5.922 48.234", "N -1.464 7.403 48.184", "Ti -1.463 10.363 50.303", "N -2.932 5.922 50.352", "Ti -2.931 8.882 52.463", "N -4.399 4.440 52.470", "Ti -4.398 7.401 54.603", "N 0.007 8.881 54.603", "Ti -5.866 5.920 56.732", "N -1.462 7.401 56.732", "Ti 0.004 8.883 48.235", "N -1.465 4.442 48.195", "Ti -1.464 7.403 50.328", "N -2.932 2.961 50.354", "Ti -2.931 5.921 52.462", "N 1.474 7.402 52.464", "Ti -4.398 4.440 54.603", "N 0.007 5.920 54.603", "Ti 0.006 8.881 56.732", "N -1.462 4.439 56.732"]}, "notes_on_the_results": {"warnings": ["In r²SCAN the Fermi level of the clean and doped cells lies at or past a band edge of In₀.₅Ga₀.₅As. Carriers then limit the shift, which depends on the method's gap and the slab's thickness.", "In HSE06 the Fermi level of the clean and doped cells lies at or past a band edge of In₀.₅Ga₀.₅As. Carriers then limit the shift, which depends on the method's gap and the slab's thickness."]}, "run_times": ["r²SCAN relaxation in our DFT code, 18 runs (218 atoms): 440 to 952 s each on 32 vCPUs (AMD EPYC).", "search of the dopant's sites with the learned potential PET-MAD (218 atoms): 524 s on 16 vCPUs (AMD EPYC).", "r²SCAN single point in our DFT code, 10 runs (2 to 218 atoms): 6 to 333 s each on 16 vCPUs (AMD EPYC).", "r²SCAN single point in our DFT code, 15 runs (218 atoms): 569 to 866 s each on 32 vCPUs (AMD EPYC).", "HSE06 single point in our DFT code, 8 runs (218 atoms): 255 to 714 s each on 60 vCPUs (AMD EPYC, Intel Xeon).", "HSE06 single point in our DFT code, 2 runs (2 atoms): 7 to 8 s each on 16 vCPUs (AMD EPYC).", "r²SCAN relaxation in our DFT code, 3 runs (436 atoms): 819 to 1,237 s each on 60 vCPUs (Intel Xeon).", "r²SCAN single point in our DFT code, 3 runs (436 atoms): 800 to 1,326 s each on 60 vCPUs (Intel Xeon).", "r²SCAN band edges of a bulk crystal in our DFT code, 2 runs (4 atoms): 7 to 10 s each on 16 vCPUs (AMD EPYC).", "HSE06 band edges of a bulk crystal in our DFT code (4 atoms): 16 s on 16 vCPUs (AMD EPYC)."]}